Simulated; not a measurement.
{"formula": "MgRh2Sb", "space_group": "Fm-3m", "property": "plasma frequency and Fermi velocity", "method": {"name": "r²SCAN", "program": "The DFT code and BoltzTraP2 26.3.1", "known_error": "In our tests on 28 metals, its plasma frequencies missed the measured ones by 13% in the median and were mostly too high, most of all in the magnets Fe and FeSn, at 1.7 and 2.6 times the measured."}, "notes": ["BoltzTraP2 interpolated the bands from 120 irreducible k-points. The sums over the Fermi surface are at 300 K, without spin–orbit coupling. The plasma frequency is Drude's, unscreened. All electrons are taken to have one mean free path λ, which isn't calculated. Correlations that make electrons heavier are left out.", "These are the figures of the magnetic order that is given, and can change much with that order.", "The remaining notes are on the crystal's structure and ground state.", "The magnetic orders were compared without spin–orbit coupling, which is strong on Rh, and can change which is lowest."], "caution": "The crystal's structure or ground state is in some doubt; see the notes after the results.", "structure": {"cell": {"a": 6.31}, "sites": [["Mg", "4a", 0, 0, 0], ["Rh", "8c", 0.25, 0.25, 0.25], ["Sb", "4b", 0.5, 0.5, 0.5]], "relaxed_in": "r²SCAN", "starting_structure": "a calculated one from the Materials Project"}, "values": {"plasma_frequency_eV": 4.91, "rms_fermi_velocity_1e5_m_per_s": 5.41, "resistivity_times_mean_free_path_1e-16_ohm_m2": 12.1, "spin_polarisation_of_current_percent": 53}, "ground_state": {"method": "r²SCAN", "program": "dft", "energy_above_hull_meV_per_atom": 67, "magnetic_order": "ferromagnetic"}, "notes_on_the_results": {"notes": ["The mean plasma frequency is 4.28 eV for the majority spin and 2.39 eV for the minority spin, which add in squares. In these sums the two spins have 0.27 and 0.22 states per eV and atom, with root-mean-square velocities of 6.36 and 3.94 × 10⁵ m/s. With one relaxation time, the current's spin polarisation is 53%, in favour of the majority spin.", "The remaining notes are on the crystal's structure and ground state.", "Another structure of this formula, one from Alexandria in space group I4/mmm, lies 22 meV per atom below the crystal.", "DFT often gives a metal weak moments that the real one lacks, so this one's may not be real."]}, "run_times": {"this_property": ["r²SCAN single point with band energies, 2 runs (4 atoms, 15×15×15 k-mesh, spin-polarised): 16 s (bands at 120 k-points) and 17 s (bands at 56 k-points) on 4 vCPUs (AMD EPYC).", "r²SCAN single point with band energies (4 atoms, 15×15×15 k-mesh, bands at 320 k-points, spin-polarised): 11 s on 16 vCPUs (AMD EPYC).", "BoltzTraP2, band interpolation and Boltzmann transport, 2 runs (4 atoms, 8 bands): 15 s (120 irreducible k-points) and 17 s (56 irreducible k-points) on 4 vCPUs (AMD EPYC).", "Together these used 7.3 vCPU-minutes."]}}